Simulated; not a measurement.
{"formula": "K3Ir(CN)6", "space_group": "Pbcn", "property": "electric field gradients and quadrupole couplings", "method": {"name": "r²SCAN", "program": "dft", "known_error": "These runs use's own PAW data, which differ from the ground state's."}, "notes": ["The gradients are for atoms at rest. Vzz is the tensor's principal value of largest size. A coupling is the size of eQVzz/h, for the isotope's tabulated quadrupole moment Q (Stone, IAEA, INDC(NDS)-0833, 2021). A site's number counts its element's sites in the structure's order.", "Spin–orbit coupling is left out, which can move the gradients at and beside Ir. In our tests it moved some heavy elements' by next to nothing, and Bi's in Bi₂Se₃ by over half.", "The remaining notes are on the crystal's structure and ground state.", "The gap in r²SCAN is typically 20 to 30% too narrow, by our tests.", "With spin–orbit coupling a gap in r²SCAN is usually too narrow, so it needn't be nearer the real one than the gap without."], "caution": "The crystal's structure or ground state is in some doubt; see the notes after the results.", "values": {"sites": {"K1": {"Vzz_1e21_V_per_m2": -1.56, "asymmetry": 0.03, "isotope": "39K", "quadrupole_coupling_size_MHz": 2.27, "highest_NQR_line_MHz": 1.13}, "K2": {"Vzz_1e21_V_per_m2": 1.89, "asymmetry": 0.68, "isotope": "39K", "quadrupole_coupling_size_MHz": 2.75, "highest_NQR_line_MHz": 1.48}, "Ir": {"Vzz_1e21_V_per_m2": -2.67, "asymmetry": 0.17, "Vzz_axis": "towards a neighbouring C", "isotope": "191Ir", "quadrupole_coupling_size_MHz": 52.6, "highest_NQR_line_MHz": 26.4}, "C1": {"Vzz_1e21_V_per_m2": -5.68, "asymmetry": 0.04}, "C2": {"Vzz_1e21_V_per_m2": -5.7, "asymmetry": 0.05}, "C3": {"Vzz_1e21_V_per_m2": -5.98, "asymmetry": 0.01}, "N1": {"Vzz_1e21_V_per_m2": -7.84, "asymmetry": 0.05, "isotope": "14N", "quadrupole_coupling_size_MHz": 3.87, "highest_NQR_line_MHz": 2.95}, "N2": {"Vzz_1e21_V_per_m2": -7.78, "asymmetry": 0.06, "isotope": "14N", "quadrupole_coupling_size_MHz": 3.85, "highest_NQR_line_MHz": 2.94}, "N3": {"Vzz_1e21_V_per_m2": -7.49, "asymmetry": 0.01, "isotope": "14N", "quadrupole_coupling_size_MHz": 3.7, "highest_NQR_line_MHz": 2.78}}}, "structure": {"cell": {"a": 10.546, "b": 8.427, "c": 13.593}, "sites": [["K", "4c", 0, 0.1281, 0.25], ["K", "8d", 0.2343, 0.1239, 0.5007], ["Ir", "4c", 0, 0.6241, 0.25], ["C", "8d", 0.0562, 0.2062, 0.8449], ["C", "8d", 0.0569, 0.4569, 0.3464], ["C", "8d", 0.172, 0.3757, 0.6867], ["N", "8d", 0.0883, 0.1055, 0.8978], ["N", "8d", 0.0901, 0.3601, 0.4017], ["N", "8d", 0.2297, 0.1252, 0.1477]], "relaxed_in": "r²SCAN", "starting_structure": "a measured one from the Crystallography Open Database"}, "ground_state": {"method": "r²SCAN", "program": "dft", "energy_above_hull_meV_per_atom": 0, "magnetic_order": "none"}, "notes_on_the_results": {"notes": ["By Löwdin's projections in the DFT code, Ir's d orbitals hold 7.49 electrons, and dxy + dx²−y² − (dxz + dyz)/2 − dz² is 0.00, with z along the axis of Vzz. These counts move charge from anions to cations, so they compare only between sites with like neighbours, and to about 0.03 electron. A positive imbalance makes Vzz more positive, but uneven p orbitals, which aren't counted, often outweigh it.", "The gradient at Ir is less sure than the known error says.", "The remaining notes are on the crystal's structure and ground state.", "The ground state's band edges weren't searched for again with spin–orbit coupling, so its gap with that may be too wide."]}, "run_times": {"this_property": ["r²SCAN single point with electric field gradients (64 atoms, 36 k-points): 2.7 min on 4 vCPUs (Intel Xeon).", "r²SCAN single point (64 atoms, 36 k-points): 44 s on 16 vCPUs (AMD EPYC).", "Together these used 23 vCPU-minutes."]}}